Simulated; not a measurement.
{"formula": "Ag14ZnAl", "space_group": "Amm2", "property": "plasma frequency and Fermi velocity", "method": {"name": "r²SCAN", "program": "The DFT code and BoltzTraP2 26.3.1", "known_error": "In our tests on 28 metals, its plasma frequencies missed the measured ones by 13% in the median and were mostly too high, most of all in the magnets Fe and FeSn, at 1.7 and 2.6 times the measured."}, "notes": ["BoltzTraP2 interpolated the bands from 6444 irreducible k-points. The sums over the Fermi surface are at 300 K, without spin–orbit coupling. The plasma frequency is Drude's, unscreened. All electrons are taken to have one mean free path λ, which isn't calculated. Correlations that make electrons heavier are left out."], "structure": {"cell": {"a": 9.418, "b": 5.837, "c": 9.871}, "sites": [["Ag", "2a", 0, 0, 0], ["Ag", "2a", 0, 0, 0.5004], ["Ag", "4c", 0.2494, 0, 0.1715], ["Ag", "4c", 0.2504, 0, 0.6718], ["Ag", "4d", 0, 0.2497, 0.7521], ["Ag", "4e", 0.5, 0.2499, 0.0971], ["Ag", "8f", 0.2583, 0.2501, 0.9194], ["Zn", "2b", 0.5, 0, 0.3453], ["Al", "2b", 0.5, 0, 0.8446]], "relaxed_in": "r²SCAN", "starting_structure": "a calculated one from the Alexandria database"}, "values": {"plasma_frequency_eV": 7.07, "rms_fermi_velocity_1e5_m_per_s": 10.8, "resistivity_times_mean_free_path_1e-16_ohm_m2": 11.5, "lowest_plasma_frequency_eV": 6.75, "highest_plasma_frequency_eV": 7.35, "resistivity_times_mean_free_path_along_best_axis_1e-16_ohm_m2": 10.5, "resistivity_times_mean_free_path_along_worst_axis_1e-16_ohm_m2": 12.3}, "ground_state": {"method": "r²SCAN", "program": "dft", "energy_above_hull_meV_per_atom": 21, "magnetic_order": "none"}, "notes_on_the_results": {"notes": ["The plasma frequency is 7.35 eV along b, 7.11 along a and 6.75 along c, with a root mean square of 7.07. On their own k-mesh, these sums have 0.28 states per eV and atom at the Fermi level.", "The resistivity times λ is 10.5 × 10⁻¹⁶ Ω m² along b, 11.8 along a and 12.3 along c, with a harmonic mean of 11.5."]}, "run_times": {"this_property": ["r²SCAN single point with band energies, 27 runs (16 atoms, 180 k-points): from 11 s (bands at 60 k-points) to 2.7 min (bands at 537 k-points) on 16 vCPUs, summing to 31 min.", "BoltzTraP2, band interpolation and Boltzmann transport, 5 runs (16 atoms, 7 bands): from 14 s (60 irreducible k-points) to 41 s (2,349 irreducible k-points) on 4 vCPUs (AMD EPYC), summing to 1.8 min.", "BoltzTraP2, band interpolation and Boltzmann transport (16 atoms, 7 bands, 6,444 irreducible k-points): 2.2 min on 32 vCPUs (AMD EPYC).", "Together these used 9.7 vCPU-hours."]}}